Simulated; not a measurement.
{"formula": "BaZnSiO4", "space_group": "P6_3", "property": "electric field gradients and quadrupole couplings", "method": {"name": "r²SCAN", "program": "dft", "known_error": "In our tests on 74 crystals, 83 quadrupole couplings of various elements lay typically 10% from the measured ones, and within 25% four times in five, though small ones can be far off."}, "notes": ["The gradients are for atoms at rest. Vzz is the tensor's principal value of largest size. A coupling is the size of eQVzz/h, for the isotope's tabulated quadrupole moment Q (Stone, IAEA, INDC(NDS)-0833, 2021). A site's number counts its element's sites in the structure's order.", "The remaining notes are on the crystal's structure and ground state.", "The gap in r²SCAN is typically 20 to 30% too narrow, by our tests."], "values": {"sites": {"Ba1": {"Vzz_1e21_V_per_m2": -7.49, "asymmetry": 0.0, "isotope": "137Ba", "quadrupole_coupling_size_MHz": 42.8, "highest_NQR_line_MHz": 21.4}, "Ba2": {"Vzz_1e21_V_per_m2": 2.13, "asymmetry": 0.0, "isotope": "137Ba", "quadrupole_coupling_size_MHz": 12.1, "highest_NQR_line_MHz": 6.07}, "Ba3": {"Vzz_1e21_V_per_m2": -22.0, "asymmetry": 0.0, "isotope": "137Ba", "quadrupole_coupling_size_MHz": 126, "highest_NQR_line_MHz": 62.8}, "Zn": {"Vzz_1e21_V_per_m2": 3.22, "asymmetry": 0.6, "Vzz_axis": "at 72° to its shortest bond (to O)", "isotope": "67Zn", "quadrupole_coupling_size_MHz": 9.5, "highest_NQR_line_MHz": 2.68}, "Si": {"Vzz_1e21_V_per_m2": 0.52, "asymmetry": 0.8}, "O1": {"Vzz_1e21_V_per_m2": 5.76, "asymmetry": 0.19, "isotope": "17O", "quadrupole_coupling_size_MHz": 3.57, "highest_NQR_line_MHz": 1.06}, "O2": {"Vzz_1e21_V_per_m2": 5.21, "asymmetry": 0.61, "isotope": "17O", "quadrupole_coupling_size_MHz": 3.23, "highest_NQR_line_MHz": 0.911}, "O3": {"Vzz_1e21_V_per_m2": 5.77, "asymmetry": 0.33, "isotope": "17O", "quadrupole_coupling_size_MHz": 3.57, "highest_NQR_line_MHz": 1.05}, "O4": {"Vzz_1e21_V_per_m2": 5.57, "asymmetry": 0.48, "isotope": "17O", "quadrupole_coupling_size_MHz": 3.45, "highest_NQR_line_MHz": 0.993}}}, "structure": {"cell": {"a": 9.097, "c": 8.727}, "sites": [["Ba", "2a", 0, 0, 0], ["Ba", "2b", "1/3", "2/3", 0.0291], ["Ba", "2b", "1/3", "2/3", 0.5301], ["Zn", "6c", 0.0107, 0.3299, 0.2171], ["Si", "6c", 0.0119, 0.3399, 0.8185], ["O", "6c", 0.0657, 0.3486, 0.9979], ["O", "6c", 0.0882, 0.2344, 0.7297], ["O", "6c", 0.0957, 0.5349, 0.757], ["O", "6c", 0.1945, 0.7616, 0.3009]], "relaxed_in": "r²SCAN", "starting_structure": "a calculated one from the Materials Project"}, "ground_state": {"method": "r²SCAN", "program": "dft", "energy_above_hull_meV_per_atom": 10, "magnetic_order": "none"}, "run_times": {"this_property": ["r²SCAN single point with electric field gradients (42 atoms, 80 k-points): 18 s on 16 vCPUs (AMD EPYC)."]}}